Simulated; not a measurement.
{"formula": "CuSbSe2", "space_group": "Pnma", "property": "infrared spectrum", "method": {"name": "r²SCAN+rVV10, from the harmonic vibrations at Γ and the Born charges, with the response to a field in r²SCAN", "program": "dft", "known_error": "In our tests of r²SCAN on 200 measured infrared and Raman lines of 41 crystals, half of the frequencies were within 1.6% and nine in ten within 7%, soft ones worst, but no intensity was compared with a measurement."}, "notes": ["By symmetry, the optical modes are 8Ag + 4B1g + 8B2g + 4B3g, seen in Raman spectra alone; 7B1u + 3B2u + 7B3u, seen in infrared spectra alone; and 4Au, seen in neither.", "Only a few kinds of bond are examined in naming a mode's motion, so it may also stretch others.", "The lines are at their harmonic, transverse frequencies. Stability away from Γ wasn't calculated. Intensities are areas, averaged over directions and for a mole of the formula as it's written. A relative one has the largest as 100, and is null where symmetry forbids the line. Brackets give the direction of the field that is absorbed. Only the main shares of the kinetic energy are given.", "The values leave out spin–orbit coupling.", "The remaining notes are on the crystal's structure and ground state.", "r²SCAN+rVV10 puts Cu's and Ag's filled d levels too high, so such a compound's gap is typically 0.6 to 1.1 eV too narrow, and can close."], "values": {"infrared_active_lines": 17, "strongest_line_cm-1": 141, "its_intensity_km_per_mol": 390, "total_intensity_km_per_mol": 851, "highest_polar_longitudinal_frequency_cm-1": 225, "lines": [{"frequency_cm-1": 23, "symmetry": "Au", "relative_intensity": null, "raman_active": false, "kinetic_energy": "Sb 65%, Se 30%"}, {"frequency_cm-1": 28, "symmetry": "B1g", "relative_intensity": null, "raman_active": true, "kinetic_energy": "Sb 74%, Se 25%"}, {"frequency_cm-1": 32, "symmetry": "B3g", "relative_intensity": null, "raman_active": true, "kinetic_energy": "Sb 77%, Se 23%"}, {"frequency_cm-1": 36, "symmetry": "B1u (∥ c)", "relative_intensity": 0, "raman_active": false, "kinetic_energy": "Sb 46%, Se 41%"}, {"frequency_cm-1": 40, "symmetry": "Ag", "relative_intensity": null, "raman_active": true, "kinetic_energy": "Se 50%, Cu 34%, Sb 16%"}, {"frequency_cm-1": 48, "symmetry": "B2u (∥ b)", "relative_intensity": 28, "raman_active": false, "kinetic_energy": "Sb 43%, Cu 30%, Se 27%"}, {"frequency_cm-1": 52, "symmetry": "B2g", "relative_intensity": null, "raman_active": true, "kinetic_energy": "Sb 55%, Se 29%, Cu 16%"}, {"frequency_cm-1": 53, "symmetry": "Au", "relative_intensity": null, "raman_active": false, "kinetic_energy": "Cu 50%, Se 41%"}, {"frequency_cm-1": 53, "symmetry": "B3g", "relative_intensity": null, "raman_active": true, "kinetic_energy": "Cu 56%, Se 44%"}, {"frequency_cm-1": 58, "symmetry": "Ag", "relative_intensity": null, "raman_active": true, "kinetic_energy": "Sb 43%, Se 33%, Cu 24%"}, {"frequency_cm-1": 59, "symmetry": "B1g", "relative_intensity": null, "raman_active": true, "kinetic_energy": "Cu 59%, Se 38%"}, {"frequency_cm-1": 63, "symmetry": "B2g", "relative_intensity": null, "raman_active": true, "kinetic_energy": "Se 39%, Sb 31%, Cu 30%"}, {"frequency_cm-1": 71, "symmetry": "B3u (∥ a)", "relative_intensity": 0, "raman_active": false, "kinetic_energy": "Cu 43%, Se 31%, Sb 26%"}, {"frequency_cm-1": 88, "symmetry": "Ag", "relative_intensity": null, "raman_active": true, "kinetic_energy": "Sb 57%, Se 22%, Cu 21%"}, {"frequency_cm-1": 88, "symmetry": "B3u (∥ a)", "relative_intensity": 0, "raman_active": false, "kinetic_energy": "Se 55%, Sb 35%"}, {"frequency_cm-1": 104, "symmetry": "Ag", "relative_intensity": null, "raman_active": true, "kinetic_energy": "Se 80%"}, {"frequency_cm-1": 104, "symmetry": "B2g", "relative_intensity": null, "raman_active": true, "kinetic_energy": "Se 79%"}, {"frequency_cm-1": 107, "symmetry": "B3u (∥ a)", "relative_intensity": 0, "raman_active": false, "kinetic_energy": "Se 56%, Sb 27%, Cu 17%"}, {"frequency_cm-1": 110, "symmetry": "B1u (∥ c)", "relative_intensity": 21, "raman_active": false, "kinetic_energy": "Se 77%, Cu 17%"}, {"frequency_cm-1": 117, "symmetry": "B1u (∥ c)", "relative_intensity": 5, "raman_active": false, "kinetic_energy": "Cu 50%, Se 28%, Sb 23%"}, {"frequency_cm-1": 123, "symmetry": "B2g", "relative_intensity": null, "raman_active": true, "kinetic_energy": "Se 36%, Cu 34%, Sb 30%"}, {"frequency_cm-1": 139, "symmetry": "B3g", "relative_intensity": null, "raman_active": true, "kinetic_energy": "Se 75%, Sb 21%"}, {"frequency_cm-1": 140, "symmetry": "B2g", "relative_intensity": null, "raman_active": true, "kinetic_energy": "Cu 66%, Sb 25%", "motion": "stretches Cu–Se"}, {"frequency_cm-1": 141, "symmetry": "B2u (∥ b)", "relative_intensity": 100, "raman_active": false, "kinetic_energy": "Se 70%, Sb 21%"}, {"frequency_cm-1": 141, "symmetry": "Au", "relative_intensity": null, "raman_active": false, "kinetic_energy": "Se 74%, Sb 25%"}, {"frequency_cm-1": 142, "symmetry": "B1u (∥ c)", "relative_intensity": 3, "raman_active": false, "kinetic_energy": "Cu 62%, Sb 33%"}, {"frequency_cm-1": 146, "symmetry": "B3u (∥ a)", "relative_intensity": 2, "raman_active": false, "kinetic_energy": "Cu 64%, Se 20%, Sb 16%", "motion": "stretches Cu–Se"}, {"frequency_cm-1": 150, "symmetry": "Ag", "relative_intensity": null, "raman_active": true, "kinetic_energy": "Cu 62%, Sb 31%", "motion": "stretches Cu–Se"}, {"frequency_cm-1": 151, "symmetry": "B1g", "relative_intensity": null, "raman_active": true, "kinetic_energy": "Se 79%, Sb 21%"}, {"frequency_cm-1": 185, "symmetry": "Au", "relative_intensity": null, "raman_active": false, "kinetic_energy": "Se 55%, Cu 45%", "motion": "stretches Cu–Se"}, {"frequency_cm-1": 186, "symmetry": "B2u (∥ b)", "relative_intensity": 8, "raman_active": false, "kinetic_energy": "Se 58%, Cu 42%", "motion": "stretches Cu–Se"}, {"frequency_cm-1": 187, "symmetry": "B3u (∥ a)", "relative_intensity": 16, "raman_active": false, "kinetic_energy": "Se 53%, Cu 37%", "motion": "stretches Cu–Se"}, {"frequency_cm-1": 187, "symmetry": "Ag", "relative_intensity": null, "raman_active": true, "kinetic_energy": "Se 59%, Cu 32%", "motion": "stretches Cu–Se"}, {"frequency_cm-1": 194, "symmetry": "B1u (∥ c)", "relative_intensity": 3, "raman_active": false, "kinetic_energy": "Se 63%, Cu 26%", "motion": "stretches Cu–Se"}, {"frequency_cm-1": 195, "symmetry": "B1g", "relative_intensity": null, "raman_active": true, "kinetic_energy": "Se 59%, Cu 40%", "motion": "stretches Cu–Se"}, {"frequency_cm-1": 195, "symmetry": "B3g", "relative_intensity": null, "raman_active": true, "kinetic_energy": "Se 59%, Cu 40%", "motion": "stretches Cu–Se"}, {"frequency_cm-1": 197, "symmetry": "B2g", "relative_intensity": null, "raman_active": true, "kinetic_energy": "Se 66%, Cu 25%", "motion": "stretches Cu–Se"}, {"frequency_cm-1": 206, "symmetry": "B2g", "relative_intensity": null, "raman_active": true, "kinetic_energy": "Se 68%, Cu 16%, Sb 16%", "motion": "stretches Cu–Se"}, {"frequency_cm-1": 206, "symmetry": "B1u (∥ c)", "relative_intensity": 10, "raman_active": false, "kinetic_energy": "Se 75%, Sb 15%", "motion": "stretches Cu–Se"}, {"frequency_cm-1": 210, "symmetry": "B3u (∥ a)", "relative_intensity": 18, "raman_active": false, "kinetic_energy": "Se 70%, Sb 26%"}, {"frequency_cm-1": 212, "symmetry": "Ag", "relative_intensity": null, "raman_active": true, "kinetic_energy": "Se 74%, Sb 23%"}, {"frequency_cm-1": 213, "symmetry": "B2g", "relative_intensity": null, "raman_active": true, "kinetic_energy": "Se 74%, Sb 26%"}, {"frequency_cm-1": 217, "symmetry": "B1u (∥ c)", "relative_intensity": 2, "raman_active": false, "kinetic_energy": "Se 65%, Sb 31%"}, {"frequency_cm-1": 217, "symmetry": "Ag", "relative_intensity": null, "raman_active": true, "kinetic_energy": "Se 75%", "motion": "stretches Cu–Se"}, {"frequency_cm-1": 224, "symmetry": "B3u (∥ a)", "relative_intensity": 0, "raman_active": false, "kinetic_energy": "Se 69%, Sb 24%", "motion": "stretches Cu–Se"}]}, "structure": {"cell": {"a": 6.347, "b": 3.969, "c": 14.923}, "sites": [["Cu", "4c", 0.2462, 0.25, 0.1716], ["Sb", "4c", 0.2749, 0.25, 0.9404], ["Se", "4c", 0.1213, 0.25, 0.3236], ["Se", "4c", 0.3756, 0.25, 0.5972]], "relaxed_in": "r²SCAN+rVV10", "starting_structure": "a calculated one from the Materials Project"}, "ground_state": {"method": "r²SCAN+rVV10", "program": "dft", "energy_above_hull_meV_per_atom": 0, "magnetic_order": "none"}, "notes_on_the_results": {"notes": ["The Born charges, as means over directions and each element's atoms, are 0.91 for Cu, 3.53 for Sb and −2.22 for Se. A line's dipole needn't follow from the mean Born charges, since their principal values run from 1.40 to 5.52 for Sb and from −3.84 to −0.73 for Se."]}, "run_times": {"this_property": ["r²SCAN+rVV10 finite-difference Γ-point phonons with their ground state (16 atoms, 72 k-points): 3.0 min on 16 vCPUs (AMD EPYC).", "r²SCAN DFPT permittivity and Born charges with their ground state (16 atoms, 72 k-points, 200-point k-mesh for the density and further k-points of its own for the field's response): 4.7 min on 16 vCPUs (AMD EPYC).", "Together these used 2.1 vCPU-hours."]}}